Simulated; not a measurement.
{"material": "amorphous SiO₂/largely crystalline HfO₂ with an oxide layer of 75% Sn and 25% Mg", "family": "dipole layers between amorphous silica and largely crystalline hafnia", "design": {"dopant": "Sn", "codopant": "Mg", "share": 25}, "added_cations_1e14_per_cm2": {"Mg": 1.81, "Sn": 5.44}, "method": "Learned potentials made this structure. NEP89 quenched the two films, and PET-MAD relaxed them, and then, with every mass set to 25 u, melted the middle of the stack at 5000 K, held it at 3200 K for 4.5 ps, cooled it to 1400 K in 9 ps and then to 100 K, and relaxed it. r²SCAN at 500 eV (PAW, Γ point, dipole correction) then relaxed it for up to 12 steps, towards 0.12 eV/Å. Atoms tagged 0 stayed where the potentials put them, and those tagged 2 moved as one body. The undoped stacks' and crystalline oxides' values were calculated beforehand in the DFT code, with the same PAW files. A threshold shift is the vacuum step of a blank, which is the same stack with a layer of HfO₂, less this stack's.", "check_against_measurements": "This method missed its check: for six elements, differences between mean shifts were 0.32 V off, where 0.25 was allowed and predicting no change gives 0.44. That supports a large change's direction, and not its size. The other quantities are unchecked. No measured shift was compared for Sn.", "limits": "There is no silicon channel, gate metal or fixed charge, and the layer was put at the interface by hand. The potentials have no explicit long-range electrostatics. PET-MAD's energies favour large dipoles more than r²SCAN's do, so it probably exaggerates differences between layers. The slab's free faces can set its gap. The melt's height is fixed by an assumed volume for each oxide, which the added thickness mostly repeats.", "note": "This is one small glass. Its step scatters from glass to glass by 0.6 to 1.2 V, depending on the layer, so only the mean of many is a prediction. A state's shares are as the DFT code divides it among the atoms, and another division would give other shares.", "zero_of_the_shifts": "The blank only adds HfO₂ to HfO₂, which should shift nothing, yet its vacuum step lies 0.26 ± 0.05 V from that of the stack with no layer, for an unknown cause. So the zero of these shifts is unsure by about that much, and those from the blank were mostly more negative than the measured ones. This layer's mean shift is negative from the blank and positive from the stack with no layer, so the calculation doesn't show which way it moves a threshold.", "threshold_shift_of_all_cells_V": {"mean": -0.098, "standard_error": 0.077, "cells": 116, "mean_from_the_stack_with_no_layer": 0.179}, "r2SCAN": {"vacuum_step_hafnia_less_silica_eV": -1.212, "slab_gap_eV": 2.599, "highest_filled_state_shares": {"O": 0.95, "Si": 0.0, "Hf": 0.04, "Sn": 0.01, "Mg": 0.0}, "lowest_empty_state_shares": {"O": 0.57, "Si": 0.04, "Hf": 0.02, "Sn": 0.35, "Mg": 0.01}, "threshold_shift_V": -0.405, "largest_force_left_eV_per_angstrom": 0.103, "dopants": {"Mg": {"effective_coordination_number": 4.57, "oxygen_bond_angstrom": 2.093, "share_of_its_oxygens_on_Si": 0.33, "share_of_its_oxygens_on_Hf": 0.44}, "Sn": {"effective_coordination_number": 4.84, "oxygen_bond_angstrom": 2.029, "share_of_its_oxygens_on_Si": 0.41, "share_of_its_oxygens_on_Hf": 0.41}}, "Si_O_Si_bridges": 42, "oxygens_on_one_Si": 12, "O_O_bonds": 0}, "structure_from_the_learned_potentials": {"cell_angstrom": [10.5, 10.5, 29.0], "elements": "O O O O Si O Si O O O O O Si O O Si Si Si O Si Si O O O Si O Si O O Si O O O Si O O O O O Si Si O O Si O O O O O Si Si O O O O O O Si Si O Si O O O Si Si O O Si O O Si O O Hf Hf O O O O O O O O O Hf Hf O Hf O Hf Hf Hf Hf O O Hf O Hf O O O O O O O O Hf Hf O Hf Hf Hf O O O Hf O O O O O O Hf O Hf O O O O O O Hf Hf O O O Hf O O O O Hf Hf O Sn O O O Sn O Sn O O O O Mg O O Sn O O Sn Mg O Sn", "tags": "1011000011011110101110010000111011011111000100010111010000001110010100101121121211222112121112222122121112122222112222212112111112122121111222121111111111111111111111", "positions_angstrom": [[4.151, 7.769, 10.712], [8.443, 6.073, 7.83], [6.293, 5.628, 12.288], [5.135, 9.99, 11.753], [9.724, 2.888, 8.311], [2.887, 0.908, 8.015], [4.263, 3.494, 6.983], [10.034, 6.24, 5.82], [0.88, 9.284, 10.031], [10.496, 10.111, 12.376], [4.219, 4.968, 6.316], [10.266, 6.54, 10.092], [3.653, 1.766, 9.269], [5.151, 5.45, 10.002], [4.134, 8.402, 13.494], [7.697, 0.242, 5.841], [2.986, 2.128, 12.46], [8.454, 5.959, 6.196], [7.146, 1.075, 11.245], [1.007, 6.26, 11.104], [6.994, 5.452, 13.731], [3.634, 6.554, 8.178], [2.22, 6.694, 6.014], [1.415, 2.322, 12.903], [1.938, 1.7, 6.929], [7.77, 4.581, 5.606], [6.352, 8.117, 6.1], [4.83, 7.526, 5.956], [7.857, 5.808, 10.208], [5.959, 0.218, 10.601], [6.97, 3.527, 10.717], [3.028, 2.708, 6.227], [8.922, 8.816, 8.997], [9.149, 5.709, 9.247], [8.655, 2.882, 7.124], [9.02, 2.092, 9.582], [7.429, 8.967, 19.84], [3.49, 3.632, 12.933], [3.052, 1.931, 10.806], [8.078, 2.346, 10.91], [7.491, 9.409, 8.484], [9.236, 10.458, 5.397], [0.541, 7.594, 7.914], [1.064, 9.177, 11.632], [6.641, 9.567, 5.368], [3.904, 3.24, 8.576], [10.012, 4.357, 8.946], [6.657, 9.539, 9.81], [6.643, 8.289, 7.683], [3.858, 6.43, 9.788], [6.536, 5.095, 10.78], [2.593, 9.645, 11.874], [7.672, 0.173, 7.475], [2.667, 6.184, 14.694], [0.144, 10.117, 7.682], [0.609, 8.67, 5.513], [5.844, 3.1, 6.812], [0.024, 8.908, 8.762], [0.727, 7.261, 6.314], [7.322, 1.73, 5.288], [9.658, 5.329, 14.846], [3.686, 1.004, 13.403], [2.415, 5.94, 10.342], [1.306, 0.767, 5.757], [0.179, 10.134, 6.052], [4.014, 8.854, 11.909], [0.671, 2.4, 7.73], [0.322, 4.199, 14.774], [3.73, 6.478, 6.58], [7.495, 7.1, 5.554], [5.066, 1.031, 9.529], [7.357, 3.101, 6.195], [4.935, 3.643, 18.147], [10.281, 1.885, 20.094], [7.397, 7.144, 23.283], [8.858, 1.962, 18.543], [4.554, 0.182, 18.167], [8.545, 1.895, 23.711], [7.534, 1.973, 20.001], [8.871, 3.646, 21.898], [5.022, 1.929, 20.081], [10.237, 0.5, 18.037], [3.295, 5.391, 23.709], [0.897, 3.642, 21.706], [0.858, 8.894, 23.664], [1.153, 0.024, 19.566], [6.013, 3.72, 16.299], [8.546, 8.893, 23.712], [6.296, 3.604, 19.654], [6.146, 3.647, 21.699], [3.686, 8.798, 18.329], [3.576, 1.96, 17.581], [1.133, 7.05, 19.506], [7.397, 3.645, 23.285], [3.301, 8.898, 23.708], [6.105, 8.896, 23.653], [4.737, 8.897, 22.178], [7.478, 3.382, 17.771], [9.989, 8.895, 22.189], [3.3, 1.895, 23.707], [1.584, 9.144, 15.003], [3.616, 3.645, 21.89], [7.497, 5.363, 19.575], [2.272, 5.361, 19.766], [7.872, 7.309, 17.896], [3.621, 7.145, 21.898], [2.232, 1.708, 19.263], [4.736, 1.897, 22.178], [7.4, 0.143, 23.285], [0.856, 1.896, 23.666], [9.988, 1.896, 22.19], [2.15, 3.643, 23.288], [6.14, 0.226, 19.584], [6.478, 4.112, 14.435], [8.869, 7.148, 21.893], [6.1, 5.396, 23.655], [2.15, 7.145, 23.289], [6.147, 7.143, 21.697], [0.899, 7.148, 21.704], [4.988, 5.375, 20.037], [3.62, 0.147, 21.891], [2.329, 8.768, 19.907], [4.741, 5.371, 16.321], [2.155, 0.144, 23.29], [7.624, 0.307, 18.077], [6.435, 7.176, 19.58], [8.677, 5.259, 16.179], [9.514, 9.034, 16.49], [2.47, 3.758, 17.813], [0.852, 5.399, 23.657], [1.828, 9.702, 17.753], [8.543, 5.397, 23.708], [4.734, 5.394, 22.18], [1.177, 3.562, 19.481], [6.104, 1.898, 23.652], [4.979, 8.942, 20.029], [10.235, 5.428, 20.032], [9.06, 5.39, 18.247], [2.525, 7.039, 17.759], [8.873, 0.145, 21.899], [0.899, 0.144, 21.709], [6.148, 0.144, 21.698], [3.757, 5.4, 18.321], [9.984, 5.398, 22.184], [6.541, 6.798, 14.63], [8.808, 9.125, 18.369], [0.782, 5.052, 12.125], [9.019, 2.517, 12.218], [10.491, 6.767, 17.858], [0.581, 10.393, 16.247], [4.959, 2.144, 16.096], [3.331, 10.108, 14.777], [1.059, 7.611, 12.016], [5.0, 7.183, 18.204], [10.22, 8.874, 19.853], [10.24, 6.818, 14.972], [1.305, 7.271, 16.038], [4.206, 8.74, 16.068], [10.12, 3.603, 18.164], [10.233, 1.372, 13.205], [9.99, 1.116, 15.101], [8.603, 5.374, 13.591], [1.914, 4.596, 13.656], [8.542, 7.396, 15.944], [2.486, 1.033, 16.056], [4.53, 6.978, 15.081]]}, "structure_after_r2SCAN": {"cell_angstrom": [10.5, 10.5, 29.0], "elements": "O O O O Si O Si O O O O O Si O O Si Si Si O Si Si O O O Si O Si O O Si O O O Si O O O O O Si Si O O Si O O O O O Si Si O O O O O O Si Si O Si O O O Si Si O O Si O O Si O O Hf Hf O O O O O O O O O Hf Hf O Hf O Hf Hf Hf Hf O O Hf O Hf O O O O O O O O Hf Hf O Hf Hf Hf O O O Hf O O O O O O Hf O Hf O O O O O O Hf Hf O O O Hf O O O O Hf Hf O Sn O O O Sn O Sn O O O O Mg O O Sn O O Sn Mg O Sn", "tags": "1011000011011110101110010000111011011111000100010111010000001110010100101121121211222112121112222122121112122222112222212112111112122121111222121111111111111111111111", "positions_angstrom": [[4.199, 7.77, 10.637], [8.443, 6.073, 7.83], [6.155, 5.576, 12.183], [5.122, 9.99, 11.724], [9.724, 2.888, 8.311], [2.887, 0.908, 8.015], [4.263, 3.494, 6.983], [10.034, 6.24, 5.82], [0.902, 9.262, 10.016], [10.478, 10.116, 12.31], [4.219, 4.968, 6.316], [10.271, 6.556, 10.056], [3.664, 1.757, 9.247], [5.154, 5.43, 9.885], [4.148, 8.305, 13.394], [7.697, 0.242, 5.841], [2.964, 2.07, 12.407], [8.454, 5.959, 6.196], [7.129, 1.098, 11.245], [0.999, 6.254, 11.073], [6.892, 5.321, 13.594], [3.634, 6.554, 8.178], [2.22, 6.694, 6.014], [1.386, 2.264, 12.821], [1.938, 1.7, 6.929], [7.77, 4.581, 5.606], [6.352, 8.117, 6.1], [4.83, 7.526, 5.956], [7.861, 5.819, 10.212], [5.961, 0.226, 10.587], [6.957, 3.523, 10.59], [3.028, 2.708, 6.227], [8.922, 8.813, 8.99], [9.148, 5.712, 9.243], [8.655, 2.882, 7.124], [9.022, 2.069, 9.559], [7.226, 8.797, 19.554], [3.452, 3.58, 12.873], [3.037, 1.884, 10.764], [8.058, 2.356, 10.856], [7.491, 9.409, 8.484], [9.236, 10.458, 5.397], [0.541, 7.594, 7.914], [1.055, 9.151, 11.62], [6.641, 9.567, 5.368], [3.904, 3.24, 8.576], [10.012, 4.357, 8.946], [6.68, 9.546, 9.822], [6.643, 8.289, 7.683], [3.866, 6.421, 9.764], [6.515, 5.084, 10.689], [2.593, 9.596, 11.848], [7.672, 0.173, 7.475], [2.544, 6.142, 14.503], [0.144, 10.117, 7.682], [0.609, 8.67, 5.513], [5.844, 3.1, 6.812], [0.024, 8.908, 8.762], [0.727, 7.261, 6.314], [7.322, 1.73, 5.288], [9.55, 5.189, 14.608], [3.649, 0.95, 13.351], [2.434, 5.95, 10.358], [1.306, 0.767, 5.757], [0.179, 10.134, 6.052], [4.027, 8.826, 11.843], [0.671, 2.4, 7.73], [0.208, 4.051, 14.582], [3.73, 6.478, 6.58], [7.495, 7.1, 5.554], [5.082, 1.033, 9.502], [7.357, 3.101, 6.195], [4.729, 3.486, 17.871], [10.04, 1.72, 19.813], [7.158, 6.963, 22.996], [8.644, 1.788, 18.254], [4.345, -0.022, 17.924], [8.306, 1.713, 23.424], [7.303, 1.789, 19.704], [8.632, 3.464, 21.611], [4.776, 1.761, 19.757], [10.024, 0.313, 17.788], [3.056, 5.209, 23.422], [0.658, 3.46, 21.419], [0.619, 8.712, 23.377], [0.934, -0.167, 19.311], [5.799, 3.492, 16.03], [8.307, 8.711, 23.425], [6.089, 3.437, 19.376], [5.907, 3.465, 21.412], [3.484, 8.608, 18.096], [3.411, 1.803, 17.436], [0.923, 6.885, 19.249], [7.158, 3.463, 22.998], [3.062, 8.716, 23.421], [5.866, 8.714, 23.366], [4.498, 8.715, 21.891], [7.266, 3.2, 17.478], [9.75, 8.713, 21.902], [3.061, 1.713, 23.42], [1.462, 9.058, 14.744], [3.377, 3.463, 21.604], [7.275, 5.188, 19.281], [2.05, 5.189, 19.504], [7.682, 7.144, 17.625], [3.382, 6.964, 21.611], [1.995, 1.521, 19.02], [4.497, 1.715, 21.891], [7.161, -0.038, 22.998], [0.617, 1.714, 23.379], [9.749, 1.714, 21.903], [1.911, 3.462, 23.001], [5.937, 0.042, 19.301], [6.399, 3.938, 14.222], [8.63, 6.966, 21.606], [5.861, 5.214, 23.368], [1.911, 6.963, 23.002], [5.908, 6.962, 21.41], [0.66, 6.966, 21.418], [4.766, 5.196, 19.757], [3.381, -0.034, 21.604], [2.118, 8.6, 19.677], [4.549, 5.174, 16.046], [1.916, -0.038, 23.003], [7.408, 0.12, 17.781], [6.229, 7.005, 19.306], [8.559, 5.105, 15.923], [9.336, 8.87, 16.208], [2.263, 3.576, 17.576], [0.614, 5.217, 23.37], [1.588, 9.459, 17.504], [8.304, 5.216, 23.421], [4.495, 5.212, 21.893], [0.943, 3.388, 19.215], [5.865, 1.716, 23.365], [4.779, 8.741, 19.757], [10.013, 5.252, 19.751], [8.866, 5.237, 17.975], [2.332, 6.866, 17.518], [8.634, -0.037, 21.612], [0.66, -0.038, 21.422], [5.909, -0.038, 21.412], [3.533, 5.222, 18.063], [9.745, 5.216, 21.897], [6.458, 6.642, 14.538], [8.603, 8.956, 18.074], [0.734, 4.996, 12.017], [8.991, 2.581, 12.158], [10.293, 6.615, 17.592], [0.404, 10.241, 16.011], [4.769, 1.899, 15.884], [3.217, 10.032, 14.662], [1.028, 7.588, 12.002], [4.816, 6.998, 17.913], [9.99, 8.692, 19.579], [10.116, 6.68, 14.723], [1.129, 7.188, 15.82], [4.049, 8.614, 15.912], [9.903, 3.43, 17.89], [10.172, 1.385, 13.106], [9.819, 1.039, 14.961], [8.488, 5.248, 13.36], [1.839, 4.505, 13.544], [8.358, 7.238, 15.657], [2.283, 0.897, 15.915], [4.418, 6.864, 14.932]]}, "run_times": ["melt and quench of 2 cells with the learned potential PET-MAD, 64 runs (166 atoms): 2,126 to 6,181 s each on 4 vCPUs (AMD EPYC, Intel Xeon).", "r²SCAN relaxation, 127 runs (166 atoms): 137 to 1,280 s each on 16 vCPUs (AMD EPYC, Intel Xeon).", "HSE06 single point, 4 runs (166 atoms): 487 to 764 s each on 16 vCPUs (AMD EPYC, Intel Xeon)."]}